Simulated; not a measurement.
{"formula": "BaCa2Ti2H14", "space_group": "I4/mmm", "property": "dielectric response", "method": {"name": "r²SCAN perturbation theory, at 0 K", "program": "dft", "known_error": "In our tests against measurements, in r²SCAN, electronic permittivities under 5, in transition metals' compounds, were typically 10% off (4 crystals), and static ones under 20 were 4% off (85, mostly measured at room temperature)."}, "notes": ["The indices and the reflectance, at normal incidence, hold well below the gap and above the vibrations, and the polarisability is by Clausius and Mossotti's relation. A single permittivity is a mean over directions, and the single index and the reflectance follow from the mean electronic permittivity. The principal indices are listed lowest first, and the birefringence is their spread.", "Tensors have x along a and y in the plane of a and b, and a Born tensor is that of the atom at its site's listed position, with a row for each direction of the field. An element's sites are numbered in the structure's order.", "The listed frequencies are harmonic, at Γ and transverse, with each degenerate set given once. Stability away from Γ wasn't calculated.", "The remaining notes are on the crystal's structure and ground state.", "The gap in r²SCAN is typically 20 to 30% too narrow, by our tests."], "caution": "Some of these results are doubtful; see the notes after them.", "values": {"static_permittivity": 11.9, "electronic_permittivity": 4.98, "ionic_permittivity": 6.9, "refractive_index": 2.23, "principal_refractive_indices": [2.139, 2.139, 2.407], "birefringence": 0.268, "reflectance_below_the_gap": 0.145, "electronic_polarisability_Å3_per_formula_unit": 25.0, "static_permittivity_tensor": [[11.4, 0, 0], [0, 11.4, 0], [0, 0, 12.9]], "electronic_permittivity_tensor": [[4.57, 0, 0], [0, 4.57, 0], [0, 0, 5.79]], "born_charges_e": [{"site": "Ba", "mean": 2.76, "tensor": [[3.16, 0, 0], [0, 3.16, 0], [0, 0, 1.96]]}, {"site": "Ca", "mean": 2.44, "tensor": [[2.28, 0, 0], [0, 2.28, 0], [0, 0, 2.77]]}, {"site": "Ti", "mean": 1.01, "tensor": [[0.45, 0, 0], [0, 0.45, 0], [0, 0, 2.12]]}, {"site": "H1", "mean": -0.81, "tensor": [[-0.5, 0, 0], [0, -0.5, 0], [0, 0, -1.42]]}, {"site": "H2", "mean": -0.59, "tensor": [[-0.54, 0, 0], [0, -0.2, 0], [0, 0, -1.02]]}, {"site": "H3", "mean": -0.71, "tensor": [[-0.77, -0.24, 0.12], [-0.24, -0.77, 0.12], [0.26, 0.26, -0.6]]}], "infrared_active_frequencies_cm-1": [106, 117, 186, 237, 611, 800, 888, 936, 1006, 1150, 1278, 1333, 1356, 1465], "permittivity_that_each_adds": [0.59, 0.35, 3.0, 1.2, 0.24, 0.17, 0.08, 0.12, 0.01, 0.62, 0.03, 0.05, 0.41, 0.02], "other_optical_frequencies_cm-1": [176, 195, 226, 381, 529, 631, 723, 818, 843, 903, 918, 929, 940, 959, 970, 1042, 1075, 1153, 1252, 1277, 1330, 1341, 1363, 1382, 1508], "highest_polar_longitudinal_frequency_cm-1": 1483}, "structure": {"cell": {"a": 5.191, "c": 13.646}, "sites": [["Ba", "2a", 0, 0, 0], ["Ca", "4d", 0, 0.5, 0.25], ["Ti", "4e", 0, 0, 0.4039], ["H", "4e", 0, 0, 0.2703], ["H", "8j", 0.2392, 0.5, 0], ["H", "16m", 0.2345, 0.2345, 0.3585]], "relaxed_in": "r²SCAN", "starting_structure": "a calculated one from the Open Quantum Materials Database"}, "ground_state": {"method": "r²SCAN", "program": "dft", "energy_above_hull_meV_per_atom": 0, "magnetic_order": "none"}, "notes_on_the_results": {"notes": ["The k-mesh may be coarse for the vibrations. It wasn't refined further, since a small error in their forces would change the static permittivity by under 4%.", "Of the 6.90 that the ions add to the mean permittivity, 3.00 comes from the vibration at 186 cm⁻¹ (kinetic energy 49% Ti and 44% Ca), 1.20 from that at 237 cm⁻¹ (62% Ca and 34% Ti) and 0.62 from that at 1150 cm⁻¹ (92% H). The lowest vibration that adds 0.1 or more is at 106 cm⁻¹ (56% Ba, 30% Ca and 12% Ti), and adds 0.59. The polar vibrations' mean frequency, weighted by what each adds and taken over inverse squares, is 192 cm⁻¹.", "The lowest optical vibration's kinetic energy is 56% Ba, 30% Ca and 12% Ti, and the highest one's 99% H.", "The structure's symmetry forbids piezoelectricity."]}, "run_times": {"this_property": ["r²SCAN DFPT Γ-point phonons, permittivity and Born charges with their ground state (19 atoms, 100 k-points, further k-points of its own for the field's response): 27 s on 16 vCPUs (AMD EPYC)."]}}